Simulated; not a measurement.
{"series": "Crystals of M(C13H28N3)3 (C13H28N3 is CC(C)N=C([N-]C(C)C)N(C(C)C)C(C)C)", "what_changes": "the metal M, or the crystal's form", "about": "These values are gathered from the members' own records, and the series may have further members that aren't given here. A pair of members is compared in the methods that have both. The methods disagree on it if two put it in opposite orders, each by more than any stated margin, and it's otherwise too close to tell if one is within that margin. Signs are counted likewise. A percentage is null where the mean size is within the margin. Agreement between methods doesn't show that they're right.", "quantities": [{"quantity": "the static energy of sublimation, in kJ/mol", "methods_and_checks": ["Plane-wave PAW DFT in VASP 6.6.1, at 520 eV, without spin–orbit coupling. rev-vdW-DF2 relaxed the crystal, with its cell and in its starting symmetry unless a mode at Γ proved clearly unstable, and the free molecule. r²SCAN-D4, r²SCAN+rVV10 and, in all but the dearest crystals, PBE0-D4 are single points on those structures. The compound is taken to stay this crystal and to evaporate whole: melting, other crystal forms, the loss of a ligand and decomposition weren't calculated, so a value doesn't show that it can be sublimed. In a check against measurements, rev-vdW-DF2 met our marks for enthalpies and temperatures, but missed our mark for changes between like compounds. They're mostly halides, carbonyls, cyclopentadienyls and β-diketonates, with no amide or alkoxide. Some vibrations, single points and gases' shapes were redone after its first scores. On 69 measured crystals the enthalpy's mean error was 13% in rev-vdW-DF2, 13% in r²SCAN-D4, 19% in r²SCAN+rVV10 and 11% in PBE0-D4, with biases of +8%, +3%, +17% and +3%. Part of that is the measurements', as two of one compound differ by 13% on average, in the 39 that have several. In rev-vdW-DF2 the change between 92 like pairs was off by 14 kJ/mol (81% of its mean size), with the right sign in 40 of the 53 changes of 10 kJ/mol or more. On 29, the kelvins at which a measured pressure is reached were off by 8%, 12%, 8% and 12%, in that order of methods, and the pressures by a mean 1.0, 1.6, 1.0 and 1.7 powers of ten. For the 16 metal-organics, hypothetical packings included, log10 of the calculated pressure over the measured one averaged +1.2, +1.9, +0.1 and +2.4, and 9 M(acac)3's entropies of sublimation were 12 to 20% too high, which r²SCAN+rVV10's high enthalpies offset. Hypothetical packings were off by 24% in 25 enthalpies and 15% in 6 temperatures, in rev-vdW-DF2. The worst temperature, ZrBr4's, was off by -44%."], "members": [{"member": "Sc(C13H28N3)3 in P2_1/c, hypothetical, packed as its analogue in COD 4131937", "rev-vdW-DF2": 178.0, "r²SCAN-D4": 150.1, "r²SCAN+rVV10": 184.7, "PBE0-D4": 138.8}, {"member": "Y(C13H28N3)3 in P2_1/c, hypothetical, packed as its analogue in COD 4131937", "rev-vdW-DF2": 181.6, "r²SCAN-D4": 153.1, "r²SCAN+rVV10": 188.3, "PBE0-D4": 141.3}, {"member": "La(C13H28N3)3 in P2_1/c, hypothetical, packed as its analogue in COD 4131937", "rev-vdW-DF2": 184.6, "r²SCAN-D4": 156.1, "r²SCAN+rVV10": 191.7, "PBE0-D4": 143.3}, {"member": "Ce(C13H28N3)3 in P2_1/c, COD 4131937", "rev-vdW-DF2": 184.4, "r²SCAN-D4": 155.6, "r²SCAN+rVV10": 191.4, "PBE0-D4": 143.0}, {"member": "Gd(C13H28N3)3 in P2_1/c, hypothetical, packed as its analogue in COD 4131937", "rev-vdW-DF2": 176.0, "r²SCAN-D4": 147.0, "r²SCAN+rVV10": 182.9, "PBE0-D4": 134.1}, {"member": "Lu(C13H28N3)3 in P2_1/c, hypothetical, packed as its analogue in COD 4131937", "rev-vdW-DF2": 180.3, "r²SCAN-D4": 151.4, "r²SCAN+rVV10": 186.8, "PBE0-D4": 140.4}], "agreement": {"margin": 2.0, "all methods": {"on_each_member's_sign": {"agree": 6, "disagree": 0}, "on_each_pair's_order": {"agree": 9, "disagree": 0, "too_close_to_tell": 6}}, "r²SCAN-D4 against rev-vdW-DF2": {"on_each_member's_sign": {"agree": 6, "disagree": 0}, "on_each_pair's_order": {"agree": 11, "disagree": 0, "too_close_to_tell": 4}, "mean_difference": -28.6, "mean_absolute_difference_as_percent_of_the_mean_size": 15.8, "mean_absolute_difference_in_changes_between_members_as_percent_of_their_mean_size": 11.0}, "r²SCAN+rVV10 against rev-vdW-DF2": {"on_each_member's_sign": {"agree": 6, "disagree": 0}, "on_each_pair's_order": {"agree": 12, "disagree": 0, "too_close_to_tell": 3}, "mean_difference": 6.82, "mean_absolute_difference_as_percent_of_the_mean_size": 3.8, "mean_absolute_difference_in_changes_between_members_as_percent_of_their_mean_size": 6.5}, "PBE0-D4 against rev-vdW-DF2": {"on_each_member's_sign": {"agree": 6, "disagree": 0}, "on_each_pair's_order": {"agree": 9, "disagree": 0, "too_close_to_tell": 6}, "mean_difference": -40.7, "mean_absolute_difference_as_percent_of_the_mean_size": 22.5, "mean_absolute_difference_in_changes_between_members_as_percent_of_their_mean_size": 29.9}}}]}